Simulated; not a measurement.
{"material": "amorphous Hf₅₂Nb₂₂Ti₁₅Al₁₁ oxide", "family": "amorphous high-κ oxides", "design": {"base": "Hf", "second": "Nb", "second_percent": 22, "third": "Al", "third_percent": 11, "fourth": "Ti", "fourth_percent": 15, "nitrogen": 0}, "nominal_atomic_percent": {"Al": 3.6, "Hf": 17.02, "Nb": 7.2, "O": 67.27, "Ti": 4.91}, "method": "One cell of this glass, which learned potentials quenched from the melt and DFT then relaxed. One cell's values scatter about the glass's. Springs kept the hot anions from pairing. So fast a quench leaves more disorder than a real glass has, and the composition may really crystallise or unmix. VASP then calculated the cells in r²SCAN+rVV10 at one k-point, without spin. A cell counts as relaxed if no force is over 0.15 eV/Å. A learned potential proposes how the ions follow a strain or a field, and directions in which it slides are pinned. That can leave one cell's modulus a fifth too high. The moduli are Voigt's averages, an upper bound. Neighbours are counted within 1.32 times the cation's usual distance to its three nearest anions, and their means are over the cations. The mean bond length averages each kind of bond's median. The formation energy is from the elements' crystals and molecules, whose runs had their own cutoff and k-meshes, with no correction. The electrons' responses are plain r²SCAN's. The spectrum is of independent electrons on a finer mesh, with the empty bands raised by HSE06's shift. Tauc's line is fitted where α is 30,000 to 200,000 per cm, and no gap is given where it ends well below the cells' lowest transitions. The index is at 633 nm, from ε∞ in a finite field, with that spectrum's dispersion.", "check_against_measurements": {"summary": "Against measurements on dense films and bulk glasses of oxides and oxynitrides, this method's mean error, and its root-mean-square error in a change, were: density 1% low and 5% (45 cases); Young's modulus 18% low and 21% (29 cases); index 1% high and 3% (34 cases); dielectric constant κ 3% low and 37% (76 cases); Tauc gap 13% low and 23% (31 cases, and 1 with no value). Over amorphous materials of all sorts, they were 1% high and 2% for 50 bond lengths, and 1% high and 13% for 53 coordination numbers. No formation energy or thermal conductivity was compared.", "properties": {"density": {"bar": "met", "least_change_taken_as_resolved": "12%"}, "Young's modulus": {"bar": "missed, with an error in a change of 21% (23% among films), against a bar of 11% and 64% for predicting no change", "least_change_taken_as_resolved": "26%"}, "refractive index": {"bar": "missed, with an error in a change of 4.1% among films, against a bar of 3.5% and 19% for predicting no change", "least_change_taken_as_resolved": "7%"}, "dielectric constant κ": {"bar": "missed, with an error in a change of 37% (45% among films), against a bar of 15% and 90% for predicting no change", "least_change_taken_as_resolved": "57%"}, "Tauc gap": {"bar": "missed, with an error in a change of 23%, against a bar of 9% and 39% for predicting no change", "least_change_taken_as_resolved": "26%"}, "mean bond length": {"bar": "missed, with an error in a change of 2.7% among films, against a bar of 2% and 22% for predicting no change", "least_change_taken_as_resolved": "4%"}, "mean coordination number": {"bar": "missed, with an error in a change of 13% (15% among films), against a bar of 10% and 69% for predicting no change", "least_change_taken_as_resolved": "17%"}}}, "atoms_in_the_cell": {"Al": 4, "Hf": 17, "Nb": 8, "O": 70, "Ti": 5}, "density_g_per_cm3": 6.552, "youngs_modulus_gpa": 111.676, "mean_coordination": 5.647, "mean_bond_length_angstrom": 2.014, "formation_energy_ev_per_atom": -3.361, "static_dielectric_constant": 21.531, "refractive_index": 2.11, "tauc_gap_ev": 4.228, "bulk_modulus_gpa": 81.857, "shear_modulus_gpa": 43.877, "electronic_dielectric_constant": 4.275, "hse06_gap_between_levels_at_gamma_ev": 3.928, "failures": [], "structure_from_the_learned_potential": {"cubic_cell_side_angstrom": 10.978, "positions_angstrom": {"Al": [[9.496, 6.389, 3.27], [3.959, 0.655, 10.879], [10.898, 2.459, 4.509], [9.348, 10.874, 7.32]], "Hf": [[7.314, 4.462, 10.235], [4.502, 3.329, 8.398], [6.604, 5.289, 6.649], [8.712, 3.658, 2.288], [2.01, 9.276, 2.534], [5.529, 3.938, 3.808], [6.789, 1.386, 5.645], [6.618, 8.737, 6.521], [7.719, 8.649, 2.629], [1.402, 1.533, 6.853], [4.073, 5.014, 0.689], [5.117, 10.312, 4.01], [6.501, 1.387, 1.617], [7.077, 1.376, 9.252], [10.233, 0.47, 2.44], [8.622, 9.986, 10.772], [9.625, 7.68, 6.015]], "Nb": [[1.518, 6.272, 4.711], [5.187, 8.494, 0.944], [1.063, 4.438, 1.789], [9.581, 6.597, 0.056], [0.679, 5.821, 8.307], [2.798, 1.801, 2.956], [1.539, 9.212, 7.39], [0.641, 1.597, 10.543]], "O": [[4.73, 1.174, 9.383], [6.521, 2.626, 10.771], [10.281, 6.833, 7.722], [4.364, 1.41, 1.455], [3.887, 2.85, 4.029], [3.116, 8.359, 7.034], [5.415, 8.488, 4.896], [10.663, 3.349, 2.973], [2.635, 10.857, 7.408], [10.295, 0.396, 0.147], [4.329, 9.934, 0.197], [0.622, 8.346, 5.98], [4.42, 5.394, 2.737], [8.603, 10.907, 8.954], [6.119, 1.332, 3.689], [4.039, 7.182, 0.108], [1.739, 8.668, 0.677], [2.652, 6.317, 8.858], [8.763, 7.167, 1.728], [1.575, 1.767, 4.663], [8.886, 4.577, 0.593], [9.694, 8.363, 10.467], [9.737, 1.213, 4.185], [8.829, 7.936, 4.113], [3.201, 10.907, 3.355], [6.624, 3.414, 2.261], [1.647, 7.565, 3.404], [3.731, 3.873, 10.075], [10.541, 6.228, 4.773], [0.396, 6.319, 10.251], [2.259, 0.778, 10.529], [2.145, 5.792, 0.859], [4.775, 0.514, 5.736], [6.538, 3.424, 5.472], [5.695, 10.011, 7.821], [8.494, 2.825, 9.151], [0.299, 9.934, 3.118], [1.295, 8.502, 9.05], [1.652, 5.721, 6.627], [6.306, 4.383, 8.478], [5.944, 5.371, 0.26], [3.117, 2.314, 7.399], [8.509, 1.672, 1.843], [4.376, 4.775, 6.964], [4.036, 8.584, 2.709], [0.43, 1.78, 8.724], [5.947, 1.807, 7.518], [6.202, 10.138, 2.323], [7.748, 6.992, 6.465], [1.158, 1.291, 1.981], [5.891, 5.774, 4.742], [6.978, 10.339, 5.162], [8.542, 1.417, 6.804], [6.976, 8.643, 0.328], [10.733, 5.839, 1.97], [5.422, 7.067, 7.296], [8.705, 9.333, 6.775], [10.861, 2.826, 6.228], [8.899, 10.016, 1.811], [6.134, 7.419, 2.454], [8.513, 4.437, 6.88], [6.971, 0.221, 10.921], [8.407, 5.058, 3.577], [10.855, 4.224, 8.441], [0.46, 3.355, 0.313], [3.434, 6.649, 5.137], [8.397, 6.159, 9.723], [1.671, 4.763, 3.706], [0.128, 10.804, 7.06], [2.783, 3.465, 1.736]], "Ti": [[4.487, 0.356, 7.546], [2.097, 7.33, 10.546], [4.803, 6.929, 3.786], [9.456, 3.191, 7.559], [3.675, 6.511, 7.141]]}}, "structure_relaxed_by_dft": {"cubic_cell_side_angstrom": 10.995, "positions_angstrom": {"Al": [[9.475, 6.393, 3.272], [3.974, 0.647, 10.909], [10.935, 2.445, 4.521], [9.348, 10.891, 7.315]], "Hf": [[7.317, 4.456, 10.238], [4.516, 3.34, 8.408], [6.609, 5.306, 6.65], [8.745, 3.647, 2.287], [2.053, 9.326, 2.497], [5.579, 3.989, 3.792], [6.77, 1.405, 5.671], [6.634, 8.747, 6.539], [7.716, 8.648, 2.632], [1.39, 1.538, 6.916], [4.078, 5.025, 0.685], [5.137, 10.347, 4.025], [6.527, 1.369, 1.623], [7.079, 1.348, 9.26], [10.262, 0.441, 2.437], [8.664, 10.013, 10.791], [9.631, 7.683, 6.018]], "Nb": [[1.507, 6.351, 4.723], [5.208, 8.496, 0.935], [1.064, 4.473, 1.815], [9.58, 6.584, 0.057], [0.675, 5.843, 8.315], [2.802, 1.826, 2.988], [1.533, 9.232, 7.395], [0.662, 1.611, 10.609]], "O": [[4.751, 1.151, 9.407], [6.544, 2.61, 10.772], [10.281, 6.836, 7.729], [4.401, 1.405, 1.455], [3.964, 2.843, 4.003], [3.125, 8.389, 7.064], [5.487, 8.498, 4.864], [10.697, 3.362, 3.01], [2.633, 10.884, 7.413], [10.317, 0.394, 0.148], [4.31, 9.938, 0.217], [0.632, 8.345, 5.979], [4.432, 5.397, 2.732], [8.629, 10.919, 8.959], [6.161, 1.293, 3.7], [4.036, 7.161, 0.122], [1.736, 8.676, 0.656], [2.664, 6.329, 8.877], [8.738, 7.161, 1.729], [1.612, 1.798, 4.668], [8.884, 4.571, 0.584], [9.695, 8.359, 10.509], [9.8, 1.18, 4.194], [8.807, 7.935, 4.123], [3.22, 10.934, 3.363], [6.662, 3.388, 2.262], [1.676, 7.621, 3.406], [3.738, 3.871, 10.097], [10.542, 6.249, 4.756], [0.388, 6.327, 10.26], [2.28, 0.785, 10.563], [2.133, 5.793, 0.855], [4.769, 0.526, 5.762], [6.521, 3.44, 5.484], [5.723, 10.049, 7.835], [8.482, 2.828, 9.13], [0.328, 9.922, 3.1], [1.276, 8.477, 9.036], [1.657, 5.775, 6.639], [6.309, 4.416, 8.48], [5.952, 5.363, 0.267], [3.108, 2.329, 7.434], [8.549, 1.658, 1.86], [4.368, 4.796, 6.976], [4.045, 8.596, 2.726], [0.462, 1.8, 8.778], [5.93, 1.839, 7.543], [6.207, 10.131, 2.324], [7.761, 6.998, 6.465], [1.158, 1.291, 1.961], [5.892, 5.806, 4.75], [6.962, 10.371, 5.218], [8.524, 1.408, 6.812], [6.979, 8.66, 0.313], [10.712, 5.849, 1.967], [5.432, 7.092, 7.288], [8.719, 9.344, 6.77], [10.865, 2.795, 6.242], [8.916, 10.006, 1.82], [6.122, 7.416, 2.423], [8.518, 4.439, 6.865], [7.005, 0.211, 10.945], [8.393, 5.046, 3.577], [10.865, 4.237, 8.44], [0.432, 3.368, 0.347], [3.444, 6.698, 5.144], [8.408, 6.151, 9.722], [1.676, 4.832, 3.712], [0.115, 10.828, 7.086], [2.765, 3.458, 1.754]], "Ti": [[4.482, 0.356, 7.571], [2.096, 7.329, 10.557], [4.797, 6.957, 3.787], [9.465, 3.207, 7.569], [3.672, 6.53, 7.152]]}}, "run_times": ["melt and quench on the learned potential PET-MAD-S 1.6 (with VASP's single points, to correct its pressure), 6 runs (97 to 104 atoms): 6,238 to 10,594 s each on 4 vCPUs (AMD EPYC).", "r²SCAN+rVV10 relaxation in VASP, 6 runs (97 to 104 atoms): 543 to 2,341 s each on 16 vCPUs (AMD EPYC, Intel Xeon).", "r²SCAN response to a field in VASP, 4 runs (97 to 104 atoms): 1,676 to 3,125 s each on 16 vCPUs (AMD EPYC).", "r²SCAN+rVV10 force constants in VASP, 4 runs (97 to 104 atoms): 901 to 1,323 s each on 16 vCPUs (AMD EPYC).", "r²SCAN+rVV10 elastic constants in VASP, 6 runs (97 to 104 atoms): 1,138 to 1,976 s each on 16 vCPUs (AMD EPYC).", "HSE06 levels in VASP, 4 runs (97 to 104 atoms): 207 to 356 s each on 16 vCPUs (AMD EPYC).", "r²SCAN optical spectrum in VASP, 4 runs (97 to 104 atoms): 795 to 963 s each on 16 vCPUs (AMD EPYC)."]}